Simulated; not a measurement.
{"formula": "Zr4AgAuN2", "space_group": "Amm2", "property": "Mössbauer parameters", "of": {"nucleus": "197Au"}, "method": {"name": "r²SCAN", "program": "dft", "known_error": "Those of linear gold(I) were 11 to 38% too small, and those of square-planar gold(III) up to 1.9 mm/s off, most of all where the measured one is near zero."}, "notes": ["Spin–orbit coupling is left out, which can move the gradients at and beside Au. In our tests it moved some heavy elements' by next to nothing, and Bi's in Bi₂Se₃ by over half.", "The line was fitted to shifts from −1.47 to +2.45 mm/s, so one outside that range may be further off."], "structure": {"cell": {"a": 4.579, "b": 3.259, "c": 17.264}, "sites": [["Zr", "2a", 0, 0, 0], ["Zr", "2a", 0, 0, 0.1797], ["Zr", "2b", 0.5, 0, 0.3945], ["Zr", "2b", 0.5, 0, 0.5753], ["Ag", "2a", 0, 0, 0.8321], ["Au", "2b", 0.5, 0, 0.7431], ["N", "2a", 0, 0, 0.59], ["N", "2b", 0.5, 0, 0.9842]], "relaxed_in": "r²SCAN", "starting_structure": "a calculated one from the Open Quantum Materials Database"}, "values": {"sites": {"Au": {"isomer_shift_mm_per_s": null, "quadrupole_splitting_mm_per_s": 2.75, "Vzz_1e21_V_per_m2": 25.9, "asymmetry": 0.09, "Vzz_axis": "along b"}}}, "ground_state": {"method": "r²SCAN", "program": "dft", "energy_above_hull_meV_per_atom": 17, "magnetic_order": "none"}, "notes_on_the_results": {"notes": ["The parameters are for atoms at rest. Velocities are for the γ ray of 77.3 keV. The splitting has the sign of eQVzz, for the ground level's tabulated quadrupole moment Q of +547 mb (Stone, IAEA, INDC(NDS)-0833, 2021).", "At Au the isomer shift comes out as +4.95 mm/s.", "By Löwdin's projections in the DFT code, Au's d orbitals hold 9.57 electrons, and dxy + dx²−y² − (dxz + dyz)/2 − dz² is −0.06, with z along the axis of Vzz. These counts move charge from anions to cations, so they compare only between sites with like neighbours, and to about 0.03 electron. A positive imbalance makes Vzz more positive, but uneven p orbitals, which aren't counted, often outweigh it.", "The isomer shift is against a source in Pt, from the density at the nucleus by a straight line that is fitted to the measured shifts of 12 sites. It misses those by nearly a fifth of their range, so the shift isn't given as a value."]}, "run_times": {"this_property": ["r²SCAN single point with electric field gradients (8 atoms, 3,000 k-points): 83 s on 4 vCPUs (Intel Xeon).", "r²SCAN single point with electric field gradients on a coarser k-mesh as a check (8 atoms, 1,440 k-points): 50 s on 4 vCPUs (Intel Xeon).", "r²SCAN single point (8 atoms, 825 k-points): 49 s on 4 vCPUs (AMD EPYC).", "Together these used 12 vCPU-minutes."]}}